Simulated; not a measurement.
{"formula": "MgAuGa", "space_group": "P-62m", "property": "electric field gradients and quadrupole couplings", "method": {"name": "r²SCAN", "program": "dft", "known_error": "These runs use's own PAW data, which differ from the ground state's."}, "notes": ["The gradients are for atoms at rest. Vzz is the tensor's principal value of largest size. A coupling is the size of eQVzz/h, for the isotope's tabulated quadrupole moment Q (Stone, IAEA, INDC(NDS)-0833, 2021). A site's number counts its element's sites in the structure's order.", "Spin–orbit coupling is left out, which can move the gradients at and beside Au. In our tests it moved some heavy elements' by next to nothing, and Bi's in Bi₂Se₃ by over half."], "caution": "Some of these results are doubtful; see the notes after them.", "structure": {"cell": {"a": 7.351, "c": 3.4}, "sites": [["Mg", "3f", 0.3829, 0, 0], ["Au", "1a", 0, 0, 0], ["Au", "2d", "1/3", "2/3", 0.5], ["Ga", "3g", 0.7182, 0, 0.5]], "relaxed_in": "r²SCAN", "starting_structure": "a measured one from the Crystallography Open Database"}, "values": {"sites": {"Mg": {"Vzz_1e21_V_per_m2": -0.47, "asymmetry": 0.0, "isotope": "25Mg", "quadrupole_coupling_size_MHz": 2.26, "highest_NQR_line_MHz": 0.677}, "Au1": {"Vzz_1e21_V_per_m2": 16.1, "asymmetry": 0.0, "Vzz_axis": "along c", "isotope": "197Au", "quadrupole_coupling_size_MHz": 212, "highest_NQR_line_MHz": 106}, "Au2": {"Vzz_1e21_V_per_m2": 27.7, "asymmetry": 0.0, "Vzz_axis": "along c", "isotope": "197Au", "quadrupole_coupling_size_MHz": 366, "highest_NQR_line_MHz": 183}, "Ga": {"Vzz_1e21_V_per_m2": 5.66, "asymmetry": 0.33, "isotope": "69Ga", "quadrupole_coupling_size_MHz": 23.4, "highest_NQR_line_MHz": 11.9}}}, "ground_state": {"method": "r²SCAN", "program": "dft", "energy_above_hull_meV_per_atom": 0, "magnetic_order": "none"}, "notes_on_the_results": {"notes": ["By Löwdin's projections in the DFT code, Au1's d orbitals hold 9.59 electrons, and dxy + dx²−y² − (dxz + dyz)/2 − dz² is +0.03, with z along the axis of Vzz; Au2's d orbitals hold 9.71 electrons, and dxy + dx²−y² − (dxz + dyz)/2 − dz² is −0.07, with z along the axis of Vzz. These counts move charge from anions to cations, so they compare only between sites with like neighbours, and to about 0.03 electron. A positive imbalance makes Vzz more positive, but uneven p orbitals, which aren't counted, often outweigh it.", "The gradient at Au1 and Au2 is less sure than the known error says. Those of linear gold(I) were 11 to 38% too small, and those of square-planar gold(III) up to 1.9 mm/s off, most of all where the measured one is near zero.", "At Mg and Ga, a coarser mesh of k-points may change the gradient by up to a quarter, or by 0.04 × 10²¹ V/m² where it is small."]}, "run_times": {"this_property": ["r²SCAN single point with electric field gradients (9 atoms, 2,904 k-points): 1.7 min on 4 vCPUs (Intel Xeon).", "r²SCAN single point with electric field gradients on a coarser k-mesh as a check (9 atoms, 1,539 k-points): 21 s on 4 vCPUs (AMD EPYC).", "r²SCAN single point (9 atoms, 735 k-points): 21 s on 4 vCPUs (AMD EPYC).", "Together these used 9.7 vCPU-minutes."]}}